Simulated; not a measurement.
{"formula": "Sr3WO6", "space_group": "P2_1/c", "property": "elastic stiffness", "method": {"name": "r²SCAN, from the stresses under strains of about 1% with the atoms relaxed, at 0 K", "program": "dft", "known_error": "In our tests of r²SCAN on semiconductors and insulators without moments, the bulk modulus was typically 6% from the measured one (167 crystals), and the shear modulus 4%, mostly too high (57)."}, "notes": ["The constants are the independent ones, in Voigt's notation, with x along a and y in the plane of a and b.", "The first three moduli are a polycrystal's, as Hill's means of Reuss's and Voigt's bounds, and they give the sound speeds and the Debye temperature. The hydrostatic bulk modulus is a single crystal's, in the limit of zero pressure. The minimum conductivity is Cahill's estimate of what vibrations alone would carry in the same solid fully disordered, at high temperature, and isn't the crystal's.", "An elastically stable crystal can still have unstable vibrations.", "The values leave out spin–orbit coupling.", "The remaining notes are on the crystal's structure and ground state.", "In a wide-gap oxide of Ti, V, Nb, Ta, Mo or W, the gap in r²SCAN is typically 0 to 15% below the measured edge of absorption, by our tests."], "structure": {"cell": {"a": 5.821, "b": 6.07, "c": 10.18, "beta": 124.89}, "sites": [["Sr", "2a", 0, 0, 0], ["Sr", "4e", 0.2314, 0.0519, 0.7454], ["W", "2d", 0.5, 0, 0.5], ["O", "4e", 0.1858, 0.1731, 0.4552], ["O", "4e", 0.2697, 0.7371, 0.4355], ["O", "4e", 0.385, 0.0467, 0.2828]], "relaxed_in": "r²SCAN", "starting_structure": "a calculated one from the Materials Project"}, "values": {"bulk_modulus_GPa": 117, "shear_modulus_GPa": 53.8, "young_modulus_GPa": 140, "poisson_ratio": 0.3, "elastically_stable": true, "elastic_constants_GPa": {"C11": 183, "C12": 101, "C13": 73.3, "C22": 194, "C23": 66.2, "C33": 200, "C44": 57.3, "C55": 49.1, "C66": 61.9, "C15": 2.6, "C25": -16.4, "C35": 18.6, "C46": -9.8}, "density_g_per_cm3": 6.11, "hydrostatic_bulk_modulus_GPa": 117, "bulk_modulus_bounds_GPa": [117, 118], "shear_modulus_bounds_GPa": [51.6, 56.1], "universal_anisotropy_index": 0.43, "bulk_over_shear_modulus": 2.18, "young_moduli_along_x_y_z_GPa": [121, 125, 156], "linear_compressibilities_along_x_y_z_per_TPa": [2.75, 2.6, 3.18], "longitudinal_sound_speed_km_per_s": 5.57, "transverse_sound_speed_km_per_s": 2.97, "mean_sound_speed_km_per_s": 3.32, "debye_temperature_K": 403, "minimum_lattice_thermal_conductivity_W_per_m_K": 1.1}, "ground_state": {"method": "r²SCAN", "program": "dft", "energy_above_hull_meV_per_atom": 6, "magnetic_order": "none"}, "notes_on_the_results": {"notes": ["The remaining notes are on the crystal's structure and ground state.", "The crystal lies 6 meV per atom above another structure of this formula, one from the Materials Project in space group P1."]}, "run_times": {"this_property": ["r²SCAN relaxation in a fixed cell for the elastic constants, 9 runs (20 atoms, 72 k-points): from 9 s (1 step) to 25 s (5 steps) on 16 vCPUs (AMD EPYC), summing to 2.7 min."]}}